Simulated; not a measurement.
{"formula": "ErGa", "space_group": "Cmcm", "property": "orbital make-up of the electronic states", "method": {"name": "r²SCAN, with Löwdin's projections of the states", "program": "our DFT code", "known_error": "In our tests on 61 crystals, our DFT code and VASP agreed within 0.05 eV on a centre and 1 point on a share nine times in ten, but another choice of orbitals often changes a share by 10 to 60% of itself, and typically moves a centre by 0.1 eV, or by 0.3 for an early metal's d and 0.7 for a metal's p."}, "notes": ["Our DFT code projects the states on free atoms' orbitals, made orthogonal by Löwdin's method, and our own script averages over energy, so counts and shares are approximate.", "A shell's centre is the mean energy of the middle 80% of its filled states, over all its element's atoms, and its marks are the means around their 10% and 90% points. Its count includes its share of the bonds, so a formally empty shell has one too.", "Energies are from the Fermi level, and states are counted down to −17 eV. A shell may have gaps between its marks, so its centre is a mean and needn't be a level. Weight in a distant band can pull a mark far out, and the centre too.", "Densities of states are of both spins, and are converged to about 5%, except beside narrow peaks and in dips. Those at the Fermi level are averaged over about 0.1 eV, so beside a steep edge they take in its tail.", "The rest of the states lies in shells that aren't named, such as most elements' outer s, or in no orbital, as between the atoms. Most metals' empty p shells aren't projected on, so their neighbours' counts and shares take in part of that weight.", "The d shell of Er is wide enough to take in part of the neighbours' states, so its weight in the filled states and at the Fermi level can be too high.", "The remaining notes are on the crystal's structure and ground state.", "Er is calculated as trivalent, with its 4f electrons held in the core, so their moment and levels are left out. Its PAW file is pslibrary's, regenerated with an added f projector that was set by agreement with VASP."], "caution": "The crystal's structure or ground state is in some doubt; see the notes after the results.", "values": {"filled_shells": {"Er 5d": {"electrons_per_atom": 1.9, "centre_eV": -1.73, "lower_mark_eV": -5.9, "upper_mark_eV": -0.3}, "Ga 4s": {"electrons_per_atom": 1.1, "centre_eV": -6.29, "lower_mark_eV": -8.4, "upper_mark_eV": -3.0}, "Ga 4p": {"electrons_per_atom": 2.4, "centre_eV": -1.97, "lower_mark_eV": -5.8, "upper_mark_eV": -0.5}}, "states_at_the_fermi_level_per_eV_per_atom": 0.54, "mean_states_per_eV_per_atom_in_ranges_from_the_fermi_level": {"−1.5 to 0 eV": 0.8, "−0.3 to 0 eV": 0.56, "0 to 0.3 eV": 0.55, "0 to 1.5 eV": 0.52}, "shares_at_the_fermi_level_percent": {"Er 5d": 71, "Ga 4p": 24, "Ga 4s": 1, "the rest": 4}, "states_at_the_fermi_level_per_eV_per_atom_of_its_element": {"Er 5d": 0.76, "Ga 4s": 0.008, "Ga 4p": 0.26}}, "structure": {"cell": {"a": 4.267, "b": 10.689, "c": 4.019}, "sites": [["Er", "4c", 0, 0.139, 0.25], ["Ga", "4c", 0, 0.4243, 0.25]], "relaxed_in": "r²SCAN", "starting_structure": "a calculated one from the Materials Project"}, "ground_state": {"method": "r²SCAN", "program": "our DFT code", "energy_above_hull_meV_per_atom": 0, "magnetic_order_without_4f_moments": "ferromagnetic"}, "notes_on_the_results": {"notes": ["Within 1.5 eV of the Fermi level the density of states, per eV and atom and averaged over about 0.1 eV, is highest (1.30) at −0.75 eV. It stays above half of that from −1.23 to −0.38 eV. Within 1.5 eV of the Fermi level it is lowest (0.38) at −1.40 eV.", "The remaining notes are on the crystal's structure and ground state.", "DFT often gives a metal weak moments, outside its 4f shells, that the real one lacks, so this one's may not be real."]}, "run_times": {"this_property": ["Our DFT code, r²SCAN single point with density of states (4 atoms, 9×9×9 k-mesh, 4,624-point k-mesh for the density of states, spin-polarised): 28 s on 16 vCPUs (AMD EPYC)."]}}